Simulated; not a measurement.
{"formula": "Na3Sb", "space_group": "P6_3/mmc", "property": "band gap", "method": {"name": "HSE06, without phonons or spin–orbit coupling, but for the values that name the coupling", "program": "dft", "known_error": "In our tests on 150 semiconductors to which it gave 1 to 4 eV, HSE06 missed the measured gap by 0.3 eV on average, and was up to about 1 eV too narrow in ionic ones."}, "notes": ["The change that spin–orbit coupling makes to the gap is from HSE06 made self-consistent with it.", "In our tests on 16 gaps under 4 eV, HSE06 with the coupling was 0.2 eV narrower than measured on average, and it can be 1 eV narrower in an ionic crystal."], "values": {"band_gap_eV": 1.04, "gap_type": "direct", "valence_top_at": "Γ", "conduction_bottom_at": "Γ", "least_direct_gap_eV": 1.04, "band_gap_with_spin_orbit_eV": 0.84, "least_direct_gap_with_spin_orbit_eV": 0.84}, "measured": ["Measured: band gap 1.1 eV (α).", "Measured: band gap 1.1 eV (hexagonal, Na3As type, n-type).", "Measured: band gap 1.1 eV (hexagonal, n-type photocathode)."], "structure": {"cell": {"a": 5.305, "c": 9.436}, "sites": [["Na", "2b", 0, 0, 0.25], ["Na", "4f", "1/3", "2/3", 0.5832], ["Sb", "2c", "1/3", "2/3", 0.25]], "relaxed_in": "r²SCAN+rVV10", "starting_structure": "a measured one from the Crystallography Open Database"}, "ground_state": {"method": "r²SCAN+rVV10", "program": "dft", "energy_above_hull_meV_per_atom": 0, "band_gap_eV": 0.98, "band_gap_with_spin_orbit_eV": 0.81, "magnetic_order": "none"}, "run_times": {"this_property": ["HSE06 single point with band energies (8 atoms, 75 k-points, bands at 3 k-points): 16 s on 16 vCPUs (AMD EPYC).", "HSE06 single point (8 atoms, 32 k-points): 9 s on 16 vCPUs (AMD EPYC).", "HSE06+SOC single point (8 atoms, 32 k-points): 31 s on 16 vCPUs (AMD EPYC).", "Together these used 15 vCPU-minutes."]}}